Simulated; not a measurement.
{"formula": "K2HgZn2Se4", "space_group": "C2/m", "property": "Bader charges", "method": {"name": "r²SCAN+rVV10, with Bader's analysis of the density", "program": "our DFT code", "known_error": "In our tests on over 100 crystals, our DFT code's and VASP's mean charges of an element differed by 0.01 e in the median, and by about 0.3 e at most, in perchlorates, where our DFT code's match a calculation with all the electrons."}, "notes": ["Sites are numbered by element in the order of the structure's list, and are given only where an element's atoms differ by 0.05 e or more.", "A Bader charge is not an oxidation state: in a salt it's usually smaller, and in an alloy it also counts how the atoms share the space.", "Our own script averages the atoms' charges, and gives any maximum of the density on a bond between two like atoms of a non-metal or metalloid to those atoms.", "The values leave out spin–orbit coupling.", "The remaining notes are on the crystal's structure and ground state.", "Without spin–orbit coupling, a narrow gap in r²SCAN+rVV10 of a compound of Sb, Te, Hg or Tl can be too wide as well as too narrow."], "structure": {"cell": {"a": 16.359, "b": 4.006, "c": 7.533, "beta": 109.68}, "sites": [["K", "4i", 0.1241, 0, 0.5299], ["Hg", "2a", 0, 0, 0], ["Zn", "4i", 0.3252, 0, 0.0105], ["Se", "4i", 0.2187, 0, 0.1948], ["Se", "4i", 0.4732, 0, 0.2277]], "relaxed_in": "r²SCAN+rVV10", "starting_structure": "a calculated one from the Alexandria database"}, "values": {"mean_charges_e": {"K": 0.81, "Hg": 0.48, "Zn": 0.8, "Se": -0.93}, "charges_of_unlike_sites_e": {"Se1": -1.02, "Se2": -0.84}, "mean_basin_volumes_Å3": {"K": 21.7, "Hg": 22.9, "Zn": 14.1, "Se": 34.5}}, "ground_state": {"method": "r²SCAN+rVV10", "program": "our DFT code", "energy_above_hull_meV_per_atom": 31, "magnetic_order": "none"}, "run_times": {"this_property": ["Our DFT code, r²SCAN+rVV10 single point with Bader charges (9 atoms, 160 k-points): 20 s on 4 vCPUs (AMD EPYC)."]}}